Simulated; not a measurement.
{"formula": "Ag2HfI8", "space_group": "C2/m", "property": "relaxed structure and formation energy", "method": {"name": "r²SCAN+rVV10", "program": "our DFT code", "known_error": "On layered crystals in our tests, it missed measured formation enthalpies by 0.08 eV per atom and volumes by 1.9% on average. Its competing phases and elements may have used any of our builds. Put on one zero, their energies agreed within 0.13 meV per atom in nine of ten, but about one magnetic run in fifty ended in another state."}, "notes": ["The values with spin–orbit coupling rest on a further run, with no atom moved. All the others leave it out. In our tests on six compounds, our DFT code and VASP differed by 0.01 eV per atom on average in the coupling's effect on the formation energy.", "The hull is built from a list of measured and predicted phases of these elements, in the same method. Most of those were relaxed by a learned potential and then loosely by DFT, which in a few left the potential's cell as it was.", "In our tests the cohesive energies of 22 transition metals missed by 0.4 eV per atom on average, and a compound carries its elements' errors in proportion.", "A label such as I1 counts that element's sites, in the structure's order.", "The formation energy is relative to fcc Ag, hcp Hf and solid I₂.", "Our list of phases has no other structure of this formula, so none was compared.", "The gap of a halide in r²SCAN+rVV10 is typically 25 to 35% too narrow, by our tests."], "caution": "Some of these results are doubtful; see the notes after them.", "structure": {"cell": {"a": 11.579, "b": 11.325, "c": 7.154, "beta": 108.95}, "sites": [["Ag", "4i", 0.1395, 0, 0.5933], ["Hf", "2a", 0, 0, 0], ["I", "4i", 0.2399, 0, 0.2941], ["I", "4i", 0.4124, 0, 0.8162], ["I", "8j", 0.0804, 0.1859, 0.8032]], "relaxed_in": "r²SCAN+rVV10", "before_relaxation": {"source": "a calculated one from the Alexandria database", "space_group": "C2/m", "cell": {"a": 12.558, "b": 12.437, "c": 7.247, "beta": 110.05}, "sites": [["Ag", "4i", 0.1745, 0, 0.6597], ["Hf", "2a", 0, 0, 0], ["I", "4i", 0.2212, 0, 0.3101], ["I", "4i", 0.4215, 0, 0.8102], ["I", "8j", 0.0792, 0.1688, 0.8123]]}}, "values": {"formation_energy_eV_per_atom": -0.503, "energy_above_hull_meV_per_atom": 60, "cohesive_energy_eV_per_atom": 2.74, "band_gap_eV": 1.23, "gap_is_direct": false, "least_direct_gap_eV": 1.29, "density_g_per_cm3": 5.28, "volume_Å3_per_atom": 40.33, "magnetic_order": "none", "formation_energy_with_spin_orbit_eV_per_atom": -0.491, "band_gap_with_spin_orbit_eV": 1.14, "least_direct_gap_with_spin_orbit_eV": 1.21, "dimensions_of_bonding": 2, "is_polar": false, "nearest_neighbours_Å": {"Ag–I": 2.75, "I–I": 2.75, "Hf–I": 2.85}, "neighbours": {"Ag": "4 I (1 at 2.75, 2 at 2.80 and 1 at 3.04 Å) and 1 Ag at 3.07 Å [AgI₄, with angles of 77, 96, 98 and 131°]", "Hf": "6 I (4 at 2.85 and 2 at 2.89 Å) [HfI₆ octahedron, angles 85 to 95°]", "I1": "1 Ag at 2.75 Å and 1 Hf at 2.89 Å (Ag–I–Hf 91°)", "I2": "1 I at 2.75 Å and 1 Ag at 3.04 Å (I–I–Ag 145°)", "I3": "1 Ag at 2.80 Å and 1 Hf at 2.85 Å (Ag–I–Hf 83°)"}, "shortest_distances_of_other_pairs_Å": {"Ag–Hf": 3.76}, "lowest_mixture_of_other_formulas": [{"formula": "HfI4", "space_group": "C2/c", "share_of_atoms": 0.455, "formation_energy_eV_per_atom": -1.024, "structure_is_from": "the Materials Project"}, {"formula": "AgI", "space_group": "P6_3mc", "share_of_atoms": 0.364, "formation_energy_eV_per_atom": -0.269, "structure_is_from": "the Materials Project"}, {"formula": "I2", "share_of_atoms": 0.182}], "energy_above_that_mixture_meV_per_atom": 60}, "notes_on_the_results": {"notes": ["DFT reaches this structure both by itself and after a learned potential has taken the relaxation's first steps. No distortion of lower symmetry was looked for, except any that an order of spins or orbitals brings, so the crystal may be unstable against one.", "The crystal's relaxation moved far from the starting structure.", "Through its 4 I, Ag shares an edge with 1 Hf, and a corner with 1 Hf. Through its 6 I, Hf shares edges with 2 Ag, and corners with 2 Ag.", "The strongest bonds, judged by their lengths, form layers, and the shortest contact between those is I–I at 4.07 Å.", "No lower state came from starting with parallel or opposed spins.", "The band gap is indirect, from a point near k = (0.1, 0, 0.23) to the zone-boundary point k = (0.5, 0.5, −0.5). The least direct gap lies at a point near k = (0.1, 0, 0.23). Here k is in the reciprocal axes of the conventional cell."]}, "run_times": {"relaxation_and_ground_state": ["The learned potential PET-MAD, first guess at the structure, which DFT may not use (11 atoms): 10 s on 4 vCPUs (Intel Xeon).", "Our DFT code, r²SCAN+rVV10 single point, 5 runs (11 atoms): from 12 s (18 k-points, light settings) to 39 s (24 k-points, spin-polarised) on 4 vCPUs (Intel Xeon), summing to 2.2 min.", "Our DFT code, r²SCAN+rVV10 relaxation, 3 runs (11 atoms): from 9 s (18 k-points, 5 steps) to 20 s (24 k-points, 9 steps) on 16 vCPUs, summing to 39 s.", "Our DFT code, r²SCAN+rVV10 relaxation (11 atoms, 12 k-points, 9 steps): 46 s on 4 vCPUs (Intel Xeon).", "Our DFT code, r²SCAN+rVV10 single point with band energies, 2 runs (11 atoms, 24 k-points): 10 s (bands at 44 k-points) and 15 s (bands at 69 k-points) on 16 vCPUs (Intel Xeon).", "Our DFT code, r²SCAN+rVV10 single point with band energies (11 atoms, 24 k-points, bands at 15 k-points): 34 s on 4 vCPUs (Intel Xeon).", "Our DFT code, r²SCAN+rVV10+SOC single point with band energies (11 atoms, 18 k-points, bands at 10 k-points): 23 s on 16 vCPUs (Intel Xeon).", "Together these used 38 vCPU-minutes."]}}